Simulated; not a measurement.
{"material": "amorphous Ge₂₉Sb₁₉Se₂₉Te₂₃", "nominal_atomic_percent": {"Ge": 29.0, "Sb": 19.0, "Se": 29.0, "Te": 23.0}, "how_its_cells_were_made": "A learned potential (a NEP) cooled 6 melts of about 100 atoms (starting temperature 1200 K) at 0.7 to 2.1 K/ps, under 0.3 GPa, and another, PET-MAD, annealed them. VASP, in r²SCAN+rVV10 without spin, then relaxed each glass's atoms and volume at 0 K. The melts were cooled under a load, which was chosen to bring six trial glasses near their measured densities. So fast a quench leaves more disorder than a real glass has, and the composition may really crystallise or unmix.", "cell": "Number 5 of 6. One cell's values scatter about the glass's.", "atoms_in_the_cell": {"Ge": 28, "Sb": 18, "Se": 28, "Te": 22}, "structure": {"method": "A learned potential's quench, last relaxed in r²SCAN+rVV10 by our DFT code.", "cubic_cell_side_angstrom": 14.251, "positions_angstrom": {"Ge": [[4.75, 13.54, 2.13], [2.89, 2.6, 9.12], [3.53, 12.11, 3.74], [3.31, 6.2, 12.7], [7.61, 7.54, 9.98], [9.56, 10.78, 1.85], [12.04, 13.04, 1.42], [3.48, 1.58, 4.94], [7.13, 12.27, 13.04], [9.83, 3.58, 13.43], [4.44, 9.59, 11.73], [8.66, 5.85, 5.75], [5.31, 3.1, 0.33], [5.01, 6.76, 0.12], [4.18, 8.93, 6.12], [8.65, 8.08, 3.6], [0.16, 13.77, 8.88], [4.35, 11.47, 8.42], [6.61, 4.25, 10.99], [13.78, 3.79, 8.98], [11.11, 12.93, 7.36], [13.11, 9.68, 14.15], [13.33, 4.98, 12.49], [6.76, 11.72, 5.55], [13.83, 7.76, 9.7], [10.04, 4.92, 9.56], [0.89, 6.74, 13.1], [1.25, 12.71, 1.14]], "Sb": [[2.42, 13.48, 5.82], [5.53, 14.03, 11.69], [0.61, 4.1, 5.02], [4.54, 4.21, 2.74], [12.26, 3.68, 2.13], [1.35, 6.89, 7.54], [12.81, 1.08, 12.74], [8.61, 3.17, 5.48], [12.54, 9.62, 6.67], [9.06, 0.85, 10.44], [3.04, 5.6, 5.48], [11.55, 11.35, 10.87], [10.93, 9.05, 12.54], [12.5, 1.68, 4.66], [8.53, 1.4, 2.08], [10.48, 14.2, 3.73], [3.59, 7.43, 10.28], [5.72, 9.27, 0.71]], "Se": [[13.61, 10.11, 9.02], [14.03, 14.12, 2.36], [6.81, 6.98, 4.62], [10.73, 1.58, 0.66], [12.02, 0.24, 8.88], [5.72, 6.14, 9.19], [7.03, 13.42, 9.69], [8.68, 8.46, 1.26], [1.01, 8.58, 11.5], [3.39, 9.94, 13.81], [9.28, 13.82, 6.12], [3.75, 11.66, 10.72], [6.72, 5.14, 0.19], [3.6, 6.54, 2.06], [1.92, 10.86, 2.51], [2.36, 2.67, 3.11], [0.39, 8.11, 0.8], [11.1, 3.34, 6.16], [1.74, 4.77, 9.65], [8.9, 3.82, 2.95], [11.8, 7.18, 10.97], [11.21, 2.78, 11.45], [8.64, 5.75, 11.51], [5.1, 10.32, 4.13], [2.56, 10.5, 7.22], [6.85, 9.79, 12.54], [12.83, 12.13, 5.91], [13.44, 5.48, 7.05]], "Te": [[9.71, 12.76, 12.74], [7.04, 12.48, 1.42], [9.36, 7.16, 7.89], [10.7, 6.65, 4.26], [0.61, 8.66, 5.3], [14.13, 5.74, 2.92], [14.25, 11.93, 13.23], [5.82, 1.0, 3.81], [0.0, 2.99, 0.12], [9.08, 10.44, 4.62], [0.86, 0.95, 11.1], [6.34, 9.91, 7.71], [8.0, 3.09, 8.82], [3.19, 14.24, 0.19], [9.79, 11.12, 8.71], [11.43, 5.71, 0.04], [0.85, 1.8, 7.45], [3.53, 3.62, 12.64], [12.25, 10.32, 2.33], [4.39, 3.44, 6.73], [4.67, 13.88, 7.49], [7.43, 1.73, 12.64]]}}, "density": {"method": "The volume that VASP's r²SCAN+rVV10 gave after the learned potential's quench.", "known_error": "It was about 4% under the measured density in 32 chalcogenide glasses and films.", "g_per_cm3": 5.3}, "thermal_conductivity": {"method": "Calculated by the harmonic theory of Allen and Feldman, in r²SCAN+rVV10 without spin, by our plane-wave PAW DFT code. That relaxed the cell's atoms again at its volume, to 0.003 eV/Å, and found its force constants by perturbation theory, at 300 eV and Γ. They were interpolated to 4×4×4 wavevectors. The long-ranged forces of the Born charges are left out in this cell, where the filled and empty levels at that k-point, which may be a defect's, lie within 0.5 eV, and the levels there are smeared by 0.05 eV. A mode's diffusivity sums its couplings to the others by the heat flux, and we gave that sum's delta function a Gaussian's standard deviation of 0.36 meV, which is four spacings of the lower half of the modes. The modes have Bose–Einstein statistics, and the structure is frozen at every temperature. Anharmonicity, the long free paths of sound waves, any electrons' heat and a film's interfaces are left out.", "known_error": "It usually reads low, and it failed its check on changes. For about 35 chalcogenide glasses and films at room temperature, it gave a median of about 0.75 of the measured value, and 0.6 to 1.15 for eight in ten. Most bulk selenides read about 0.7, as did Ge₂Sb₂Te₅, the best-measured film, while one laboratory's films and two Te-rich glasses mostly read high. It followed the changes among bulk Ge–Ga–Se glasses, but among like tellurides it did worse than assuming none. Other temperatures are unchecked, and many such glasses soften or crystallise below 600 K.", "at_300_k_w_per_m_k": 0.158, "along_x_y_and_z_at_300_k_w_per_m_k": [0.139, 0.164, 0.169], "by_temperature_w_per_m_k": {"100 K": 0.147, "150 K": 0.153, "200 K": 0.156, "250 K": 0.157, "300 K": 0.158, "400 K": 0.158, "500 K": 0.159, "600 K": 0.159}}, "notes_on_the_results": {"remarks": ["1 of the 6 melts showed Bragg peaks at first, and ended amorphous only when cooled again, faster."]}, "run_times": ["r²SCAN+rVV10 relaxation, perturbation theory and Allen–Feldman sums in our DFT code (96 atoms): 971 s on 16 vCPUs (AMD EPYC)."]}